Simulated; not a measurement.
{"formula": "Nb2Se3", "space_group": "C2/m", "property": "relaxed structure and formation energy", "method": {"name": "r²SCAN", "program": "dft", "known_error": "On compounds other than oxides and halides in our tests, it missed measured formation enthalpies by 0.06 eV per atom and volumes by 1.6% on average. Its competing phases and elements may have used any of our builds. Put on one zero, their energies agreed within 0.13 meV per atom in nine of ten, but about one magnetic run in fifty ended in another state."}, "notes": ["A learned potential took the relaxation's first steps, and DFT finished it. No distortion of lower symmetry was looked for, except any that an order of spins or orbitals brings, so the crystal may be unstable against one.", "The hull is built from a list of measured and predicted phases of these elements, in the same method. Most of those were relaxed by a learned potential and then loosely by DFT, which in a few left the potential's cell as it was.", "In our tests the cohesive energies of 22 transition metals missed by 0.4 eV per atom on average, and a compound carries its elements' errors in proportion.", "The states at the Fermi level are averaged over about 0.1 eV.", "A label such as Nb1 counts that element's sites, in the structure's order.", "The formation energy is relative to bcc Nb and trigonal Se."], "caution": "Some of these results are doubtful; see the notes after them.", "structure": {"cell": {"a": 14.25, "b": 3.464, "c": 10.039, "beta": 123.05}, "sites": [["Nb", "4i", 0.1645, 0, 0.3776], ["Nb", "4i", 0.2548, 0, 0.1289], ["Se", "4i", 0.0954, 0, 0.8298], ["Se", "4i", 0.3699, 0, 0.4609], ["Se", "4i", 0.3767, 0, 0.8468]], "relaxed_in": "r²SCAN", "before_relaxation": {"source": "a calculated one from the Alexandria database", "space_group": "C2/m", "cell": {"a": 14.309, "b": 3.456, "c": 10.085, "beta": 123.5}, "sites": [["Nb", "4i", 0.1628, 0, 0.3746], ["Nb", "4i", 0.2553, 0, 0.1305], ["Se", "4i", 0.0937, 0, 0.8289], ["Se", "4i", 0.37, 0, 0.4604], ["Se", "4i", 0.379, 0, 0.8509]]}}, "values": {"formation_energy_eV_per_atom": -1.0, "energy_above_hull_meV_per_atom": 38, "cohesive_energy_eV_per_atom": 5.09, "band_gap_eV": 0.0, "states_at_fermi_level_per_eV_per_atom": 0.37, "unenhanced_sommerfeld_coefficient_mJ_per_K2_per_mol_of_atoms": 0.87, "density_g_per_cm3": 6.76, "volume_Å3_per_atom": 20.77, "magnetic_order": "ferromagnetic", "kind_of_order_is_decided_in_this_method": false, "net_moment_μB_per_formula_unit": 0.1, "dimensions_of_bonding": 3, "is_polar": false, "nearest_neighbours_Å": {"Nb–Se": 2.57}, "neighbours": {"Nb1": "6 Se (5 at 2.57 to 2.64 and 1 at 3.10 Å) and 5 Nb (2 at 2.91, 1 at 3.38 and 2 at 3.46 Å) [NbSe₆ octahedron, uneven bonds, angles 78 to 111°]", "Nb2": "6 Se (3 at 2.60, 2 at 2.66 and 1 at 2.80 Å) and 5 Nb (2 at 3.05, 1 at 3.38 and 2 at 3.46 Å) [NbSe₆ octahedron, angles 81 to 108°]", "Se1": "4 Nb (3 at 2.60 and 1 at 3.10 Å)", "Se2": "4 Nb (1 at 2.57, 2 at 2.60 and 1 at 2.80 Å)", "Se3": "4 Nb (2 at 2.64 and 2 at 2.66 Å)"}, "lowest_mixture_of_other_formulas": [{"formula": "Nb5Se8", "space_group": "P6_3/mmc", "share_of_atoms": 0.65, "formation_energy_eV_per_atom": -1.043, "structure_is_by_analogy": true}, {"formula": "Nb3Se4", "space_group": "P6_3/m", "share_of_atoms": 0.35, "formation_energy_eV_per_atom": -1.028, "structure_is_from": "the Materials Project"}], "energy_above_that_mixture_meV_per_atom": 38}, "measured": ["Measured on Nb2Se3 (P21/m): Sommerfeld coefficient 1.99 mJ/(K² mol of atoms) (by relaxation calorimetry, on a flux-grown single crystal).", "Measured on Nb2Se3 (P21/m): band gap 0 eV (a metal, no gap).", "Measured on Nb2Se3 (Mo2S3 type, P21/m): density 7.012 g/cm³ (X-ray density, X-ray diffraction).", "Measured on Nb2Se3 (P21/m): volume 20.02 Å³/atom (diffraction)."], "notes_on_the_results": {"notes": ["Through its 6 Se, each Nb shares a face with 1 Nb, edges with 4 Nb, and corners with 7 Nb (Nb–Se–Nb 124 to 138°).", "The strongest bonds, judged by their lengths, form a three-dimensional network, which would be layers without the Nb–Se bonds of 3.10 Å or more.", "Another structure of this formula, a measured one (COD 2107255) in space group P2_1/m, is level with the crystal, and has nearly the same volume.", "The relaxed crystal is itself among the listed phases, one built by analogy with a form of Nb₂Te₃.", "The magnetic order is undecided, since the lowest states are too close to rank with confidence. DFT often gives a metal weak moments that the real one lacks, so this one's may not be real."]}, "run_times": {"relaxation_and_ground_state": ["The learned potential PET-MAD, first guess at the structure, which DFT may not use (10 atoms): 16 s on 4 vCPUs (Intel Xeon).", "r²SCAN single point, 2 runs (10 atoms): 13 s (160 k-points, light settings) and 19 s (54 k-points, spin-polarised) on 4 vCPUs (AMD EPYC).", "r²SCAN single point, 9 runs: from 8 s to 23 s (both of those: 10 atoms, 160 k-points, spin-polarised, light settings) on 16 vCPUs (AMD EPYC), summing to 2.4 min.", "r²SCAN relaxation, 2 runs (10 atoms, 225 k-points): 17 s (6 steps) and 49 s (spin-polarised, 8 steps) on 16 vCPUs (AMD EPYC).", "r²SCAN single point with band energies (10 atoms, 450 k-points, bands at 320 k-points, spin-polarised): 44 s on 16 vCPUs (AMD EPYC).", "Together these used 71 vCPU-minutes."]}}